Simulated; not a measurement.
{"material": "amorphous Al₀.₆Ti₀.₄O₁.₇ on monolayer MoTe₂", "family": "amorphous insulators on monolayer channels", "design": {"channel": "MoTe2", "host": "Al", "guest": "Ti", "share": 0.4, "nitrogen": 0}, "what": "one periodic stack of amorphous Al₀.₆Ti₀.₄O₁.₇ and monolayer MoTe₂, with two interfaces", "formula": "Al34Mo12Ti23H8O101Te24", "method": "A stack is periodic, with one perfect trigonal prismatic sheet of 12 formula units between the two faces of a film of the insulator. The film was melted and quenched alone by the learned potential PET-MAD, with every mass set to 25 u, and four hydrogens on each face, which extra anions balance (two H₂O in an oxide). Restraints kept it within 21 Å, the anions apart, and each hydrogen on an anion near its face. That potential, with D3's dispersion, laid the sheet on the film and set the stack's height. Then r²SCAN+rVV10 relaxed its atoms for up to about eight steps at Γ, and r²SCAN at one other k-point lined up the sheet and the film's middle by the potentials at their atoms. The insulator's edges are medians over 6 cells of the glass alone, which PET-MAD quenched and r²SCAN relaxed. They are from PBE0 with 1/ε∞ of exact exchange, in one snapshot of PET-MAD's zero-point and 300 K vibrations. The sheet is cut from the 2H crystal, as r²SCAN+rVV10 relaxes that. Its edges are the free sheet's in HSE06, each moved as spin–orbit coupling moves r²SCAN's. The code is our DFT code, but for the crystal, the spin–orbit shifts and the glass's ε∞, which are VASP's.", "check_against_measurements": {"summary": "This method failed its check, against 20 barriers for holes by photoemission on MoS₂ and WS₂ of one or more layers. A change of insulator was 1.31 eV off (root mean square), where 0.5 was allowed and predicting no change gives 1.28. The values were 1.0 eV off, and the worst, one each of TiO₂ and ZnO, 2.5 eV. Three changes of channel on silica were 0.95 eV off, against 0.57. Six conduction edges by internal photoemission were from 0.4 eV too low to 1.4 eV too high. These figures are from before hydrogen was tethered to the anions in the melt. The channel's gap, which the barrier for electrons subtracts, is unchecked, as are the density, the permittivity and the bonds.", "properties": {}}, "caveats": ["The barriers rest on the dipoles of the film's faces, which the potential and the assumed amount of hydrogen set, and the standard errors leave that out. The potential feels no long-range field, and nothing keeps a film unpolarised. So a stack's barriers are for the film's middle, between faces whose own can differ by 2 eV. An insulator that is grown on a sheet may meet it quite differently, and its screening of the sheet's gap isn't included.", "A stack has a gap if r²SCAN gives it over 0.3 eV at its one k-point. The others are averaged in, and the mean is unsound if they are the majority.", "By our own rule, a cell is partly crystallised if its cations' strongest Bragg peak is over half a perfect crystal's. Glassy ones have 0.15 to 0.4 of it, and some lie between.", "The hybrid's gaps of these glasses can miss those of real films by about 2 eV either way. Silica's is 9.9 eV against a measured 8.9 (Afanas'ev and Stesmans, 2000).", "The quick quench leaves defects in some films, such as molecules of water, or silicon with under four anions."], "this_stack": {"electron_barrier_ev": 0.935, "hole_barrier_ev": 3.549, "r2scan_gap_at_one_k_point_ev": 1.126}, "mean_of_all_stacks": {"electron_barrier_ev": 0.632, "hole_barrier_ev": 3.848, "percent_with_a_gap": 100.0}, "partly_crystallised": false, "strongest_bragg_peak_of_the_cations": 0.165, "closest_pair_across_without_hydrogen": {"atoms": "Te–O", "angstrom": 3.18}, "hydrogens_on_no_anion": 0, "oxygens_with_two_or_more_hydrogens": 0, "quench_ps": 14.4, "structure_from_learned_potential": {"lattice_angstrom": [[12.271, 0.0, 0.0], [-6.135, 10.627, 0.0], [0.0, 0.0, 25.783]], "sites_fractional": [["Mo", 0.1596, 0.6702, 0.072], ["Te", 0.8275, 0.3383, 0.9999], ["Te", 0.8239, 0.334, 0.1396], ["Mo", 0.3263, 0.0031, 0.0695], ["Te", 0.9944, 0.67, 0.0022], ["Te", 0.9918, 0.6698, 0.1414], ["Mo", 0.1602, 0.1697, 0.0692], ["Te", 0.8291, 0.8364, 0.0012], ["Te", 0.8252, 0.8379, 0.1386], ["Mo", 0.3258, 0.5022, 0.07], ["Te", 0.994, 0.1718, 0.9992], ["Te", 0.9935, 0.1683, 0.1379], ["Mo", 0.491, 0.8343, 0.0684], ["Te", 0.1578, 0.5042, 0.0021], ["Te", 0.1594, 0.5014, 0.1406], ["Mo", 0.4925, 0.3365, 0.0693], ["Te", 0.1588, 0.0018, 0.9999], ["Te", 0.1615, 0.0046, 0.1399], ["Mo", 0.6593, 0.6694, 0.0693], ["Te", 0.3256, 0.3366, 0.9994], ["Te", 0.3264, 0.3356, 0.1393], ["Mo", 0.8264, 0.0041, 0.0682], ["Te", 0.4918, 0.6675, 0.9994], ["Te", 0.4929, 0.6697, 0.1386], ["Mo", 0.6586, 0.1705, 0.068], ["Te", 0.3229, 0.8337, 0.0002], ["Te", 0.3286, 0.838, 0.1398], ["Mo", 0.8264, 0.5032, 0.0709], ["Te", 0.4906, 0.1694, 0.9985], ["Te", 0.4935, 0.1703, 0.1386], ["Mo", 0.9945, 0.8373, 0.0712], ["Te", 0.6609, 0.5029, 0.0003], ["Te", 0.6583, 0.5034, 0.1395], ["Mo", 0.992, 0.336, 0.0703], ["Te", 0.6586, 0.0021, 0.9984], ["Te", 0.6565, 0.0021, 0.1364], ["O", 0.7105, 0.2412, 0.5755], ["O", 0.079, 0.245, 0.2644], ["Ti", 0.0851, 0.9198, 0.6555], ["Al", 0.9114, 0.5614, 0.748], ["O", 0.6056, 0.8178, 0.5422], ["O", 0.6642, 0.5505, 0.6273], ["O", 0.0102, 0.2992, 0.4246], ["Al", 0.8396, 0.6192, 0.6433], ["O", 0.516, 0.3074, 0.4173], ["O", 0.6714, 0.6343, 0.5231], ["Ti", 0.9318, 0.3769, 0.384], ["O", 0.1467, 0.8841, 0.364], ["Al", 0.986, 0.9685, 0.5241], ["O", 0.52, 0.3527, 0.7017], ["Al", 0.8073, 0.4999, 0.3252], ["O", 0.4375, 0.7592, 0.4457], ["O", 0.8891, 0.6148, 0.5099], ["O", 0.2931, 0.5565, 0.2909], ["O", 0.8467, 0.8375, 0.4987], ["O", 0.073, 0.8886, 0.4943], ["O", 0.721, 0.8077, 0.6331], ["Al", 0.4722, 0.6465, 0.4152], ["O", 0.2568, 0.3801, 0.6392], ["O", 0.2587, 0.3377, 0.3437], ["O", 0.0627, 0.0695, 0.7975], ["O", 0.7179, 0.9739, 0.4358], ["O", 0.0377, 0.103, 0.488], ["O", 0.8105, 0.7934, 0.3884], ["O", 0.3975, 0.0932, 0.7161], ["Al", 0.1589, 0.5751, 0.8556], ["O", 0.9463, 0.2385, 0.8385], ["O", 0.4734, 0.7481, 0.6436], ["O", 0.8408, 0.2152, 0.7461], ["O", 0.8563, 0.6845, 0.8904], ["Al", 0.1844, 0.2333, 0.5006], ["O", 0.3598, 0.9497, 0.7883], ["Al", 0.1884, 0.5908, 0.3248], ["O", 0.8914, 0.1802, 0.3328], ["Ti", 0.7351, 0.7836, 0.562], ["O", 0.176, 0.2551, 0.8526], ["Al", 0.0067, 0.1412, 0.8465], ["O", 0.333, 0.7405, 0.5606], ["O", 0.8039, 0.3496, 0.3184], ["O", 0.8408, 0.4056, 0.774], ["O", 0.6835, 0.7679, 0.8896], ["O", 0.2927, 0.2901, 0.4479], ["O", 0.7592, 0.9227, 0.3264], ["Al", 0.6029, 0.463, 0.3952], ["O", 0.2645, 0.7715, 0.7228], ["Ti", 0.0606, 0.7191, 0.3543], ["Al", 0.2043, 0.476, 0.6658], ["Ti", 0.3893, 0.9794, 0.5008], ["Ti", 0.9332, 0.2294, 0.6861], ["Ti", 0.0429, 0.3939, 0.4937], ["O", 0.2388, 0.2559, 0.7364], ["O", 0.9898, 0.9799, 0.3045], ["O", 0.0086, 0.4503, 0.5562], ["O", 0.4931, 0.1599, 0.5036], ["Ti", 0.4684, 0.6931, 0.7085], ["Ti", 0.4746, 0.6616, 0.2915], ["O", 0.5376, 0.7324, 0.3549], ["O", 0.4695, 0.2005, 0.6082], ["O", 0.9476, 0.9138, 0.6849], ["O", 0.5455, 0.997, 0.6165], ["Ti", 0.1629, 0.886, 0.4373], ["Al", 0.748, 0.7051, 0.4583], ["O", 0.3035, 0.5419, 0.4136], ["O", 0.5194, 0.9507, 0.5115], ["O", 0.8312, 0.4986, 0.6033], ["O", 0.8545, 0.7137, 0.5863], ["O", 0.2291, 0.8867, 0.6547], ["O", 0.7782, 0.2209, 0.4023], ["O", 0.1284, 0.6729, 0.2887], ["O", 0.8746, 0.2199, 0.5048], ["Al", 0.5822, 0.8643, 0.4776], ["O", 0.31, 0.9781, 0.557], ["O", 0.0765, 0.3661, 0.704], ["Al", 0.7467, 0.1886, 0.3329], ["Ti", 0.4844, 0.8365, 0.584], ["O", 0.7749, 0.0584, 0.6607], ["O", 0.0754, 0.4326, 0.3336], ["O", 0.646, 0.215, 0.6859], ["O", 0.5518, 0.6086, 0.7185], ["Ti", 0.6865, 0.133, 0.6335], ["O", 0.2212, 0.4925, 0.8875], ["Ti", 0.8669, 0.8209, 0.3183], ["O", 0.1375, 0.9304, 0.7345], ["Al", 0.3082, 0.1099, 0.5843], ["Ti", 0.9486, 0.1051, 0.2909], ["Ti", 0.3996, 0.2172, 0.4629], ["Ti", 0.0034, 0.7583, 0.5467], ["Ti", 0.8497, 0.845, 0.8687], ["O", 0.7908, 0.5619, 0.709], ["O", 0.7446, 0.5653, 0.4308], ["O", 0.6258, 0.7433, 0.4442], ["O", 0.9314, 0.4432, 0.4513], ["O", 0.6318, 0.4002, 0.5305], ["Al", 0.3195, 0.4059, 0.4016], ["Al", 0.8638, 0.3811, 0.5878], ["O", 0.3439, 0.1667, 0.8165], ["Ti", 0.8528, 0.9628, 0.6434], ["Ti", 0.1905, 0.2308, 0.6715], ["O", 0.9218, 0.5318, 0.373], ["Al", 0.3764, 0.8208, 0.7795], ["O", 0.7784, 0.7624, 0.259], ["O", 0.5435, 0.5681, 0.2718], ["O", 0.6591, 0.4784, 0.3317], ["O", 0.4892, 0.5103, 0.4022], ["Al", 0.9424, 0.3377, 0.793], ["O", 0.2652, 0.8278, 0.4618], ["O", 0.5952, 0.191, 0.7923], ["O", 0.8746, 0.2942, 0.6396], ["O", 0.2934, 0.5746, 0.7187], ["O", 0.1976, 0.6773, 0.3791], ["Al", 0.2282, 0.1948, 0.7986], ["O", 0.0566, 0.9243, 0.5843], ["O", 0.0718, 0.6345, 0.8834], ["Al", 0.7162, 0.2547, 0.7505], ["Al", 0.1687, 0.6111, 0.5592], ["O", 0.9182, 0.0079, 0.886], ["O", 0.0809, 0.4834, 0.7994], ["O", 0.272, 0.6868, 0.8126], ["Al", 0.5816, 0.2564, 0.5551], ["Al", 0.7019, 0.853, 0.3878], ["Ti", 0.6178, 0.5157, 0.6933], ["Al", 0.1801, 0.604, 0.7532], ["O", 0.9134, 0.6842, 0.3149], ["Al", 0.6651, 0.9473, 0.2809], ["Ti", 0.0151, 0.8992, 0.7848], ["O", 0.8091, 0.0382, 0.2402], ["O", 0.1536, 0.3528, 0.5166], ["Al", 0.281, 0.9321, 0.7225], ["O", 0.0387, 0.8702, 0.8528], ["Al", 0.8939, 0.5664, 0.444], ["O", 0.1779, 0.5815, 0.6287], ["O", 0.2216, 0.1071, 0.6413], ["Al", 0.1707, 0.3736, 0.3054], ["O", 0.5419, 0.8051, 0.2558], ["Ti", 0.1401, 0.7095, 0.6575], ["Al", 0.4985, 0.2135, 0.6758], ["Al", 0.2696, 0.6754, 0.4407], ["O", 0.014, 0.1431, 0.6617], ["O", 0.1028, 0.7075, 0.5783], ["Al", 0.9959, 0.7061, 0.8565], ["O", 0.0002, 0.732, 0.6612], ["Al", 0.7366, 0.5457, 0.5542], ["O", 0.3086, 0.05, 0.4451], ["O", 0.0493, 0.5848, 0.7128], ["O", 0.8759, 0.9694, 0.5736], ["O", 0.2886, 0.1935, 0.5333], ["O", 0.5035, 0.8116, 0.7567], ["Ti", 0.8585, 0.1516, 0.4462], ["O", 0.0236, 0.7178, 0.426], ["O", 0.6319, 0.0602, 0.3019], ["O", 0.1701, 0.5781, 0.4913], ["Al", 0.4358, 0.1178, 0.7868], ["O", 0.9689, 0.6886, 0.7897], ["O", 0.8476, 0.8436, 0.7991], ["H", 0.6944, 0.6877, 0.2571], ["H", 0.0893, 0.6559, 0.2552], ["H", 0.8089, 0.1006, 0.2175], ["H", 0.5767, 0.5233, 0.2937], ["H", 0.1994, 0.3411, 0.8629], ["H", 0.6382, 0.8123, 0.8851], ["H", 0.3065, 0.5402, 0.8996], ["H", 0.7816, 0.6073, 0.8993]]}, "structure_after_r2scan": {"lattice_angstrom": [[12.271, 0.0, 0.0], [-6.135, 10.627, 0.0], [0.0, 0.0, 25.783]], "sites_fractional": [["Mo", 0.139, 0.6897, 0.0707], ["Te", 0.8032, 0.3564, 0.998], ["Te", 0.8019, 0.354, 0.1389], ["Mo", 0.3025, 0.0206, 0.069], ["Te", 0.9732, 0.6896, 0.0015], ["Te", 0.9698, 0.6886, 0.1396], ["Mo", 0.1395, 0.1885, 0.0679], ["Te", 0.807, 0.8544, 0.9988], ["Te", 0.8019, 0.8549, 0.137], ["Mo", 0.3003, 0.5178, 0.0683], ["Te", 0.9718, 0.1911, 0.9982], ["Te", 0.9705, 0.1888, 0.1351], ["Mo", 0.4686, 0.8545, 0.0682], ["Te", 0.1347, 0.5236, 0.0002], ["Te", 0.136, 0.5199, 0.1394], ["Mo", 0.4696, 0.3558, 0.0682], ["Te", 0.1374, 0.0209, 0.9983], ["Te", 0.1378, 0.0234, 0.1394], ["Mo", 0.6375, 0.6873, 0.0674], ["Te", 0.3034, 0.3545, 0.9977], ["Te", 0.3035, 0.3541, 0.1387], ["Mo", 0.8024, 0.0206, 0.0665], ["Te", 0.4678, 0.6864, 0.9987], ["Te", 0.4688, 0.6853, 0.1366], ["Mo", 0.6374, 0.1893, 0.0678], ["Te", 0.3016, 0.8537, 0.9989], ["Te", 0.3058, 0.8566, 0.1397], ["Mo", 0.8028, 0.5206, 0.0692], ["Te", 0.4686, 0.1875, 0.9987], ["Te", 0.4707, 0.1893, 0.1378], ["Mo", 0.9722, 0.8572, 0.0696], ["Te", 0.6377, 0.5206, 0.9984], ["Te", 0.6362, 0.522, 0.1383], ["Mo", 0.9682, 0.3571, 0.0685], ["Te", 0.6349, 0.021, 0.9976], ["Te", 0.6364, 0.0215, 0.1366], ["O", 0.7141, 0.2402, 0.5743], ["O", 0.0938, 0.2418, 0.2616], ["Ti", 0.0914, 0.9186, 0.6565], ["Al", 0.9195, 0.5659, 0.7484], ["O", 0.6107, 0.8132, 0.5422], ["O", 0.6716, 0.5543, 0.6279], ["O", 0.027, 0.2972, 0.4285], ["Al", 0.8462, 0.6206, 0.6437], ["O", 0.5167, 0.297, 0.4178], ["O", 0.6788, 0.6308, 0.5228], ["Ti", 0.9415, 0.368, 0.3873], ["O", 0.1459, 0.872, 0.3642], ["Al", 0.9916, 0.9637, 0.5223], ["O", 0.5258, 0.3561, 0.6988], ["Al", 0.8126, 0.4853, 0.3268], ["O", 0.4433, 0.7527, 0.4461], ["O", 0.895, 0.6101, 0.511], ["O", 0.2981, 0.5478, 0.2917], ["O", 0.8521, 0.8319, 0.4982], ["O", 0.0787, 0.8862, 0.4928], ["O", 0.7239, 0.8047, 0.6315], ["Al", 0.4779, 0.639, 0.416], ["O", 0.2383, 0.3745, 0.6446], ["O", 0.2646, 0.3288, 0.3441], ["O", 0.0726, 0.0694, 0.7978], ["O", 0.7288, 0.9664, 0.4367], ["O", 0.031, 0.0969, 0.4841], ["O", 0.8172, 0.7831, 0.39], ["O", 0.401, 0.0985, 0.7156], ["Al", 0.1616, 0.5825, 0.8594], ["O", 0.9638, 0.2453, 0.8257], ["O", 0.4781, 0.7506, 0.6464], ["O", 0.8297, 0.1968, 0.7428], ["O", 0.8467, 0.6842, 0.887], ["Al", 0.1829, 0.2249, 0.4993], ["O", 0.3734, 0.9608, 0.7887], ["Al", 0.193, 0.5809, 0.3259], ["O", 0.9062, 0.1637, 0.3316], ["Ti", 0.7418, 0.7798, 0.5605], ["O", 0.1804, 0.255, 0.8544], ["Al", 0.0117, 0.1431, 0.843], ["O", 0.3385, 0.7315, 0.5622], ["O", 0.8148, 0.3371, 0.3223], ["O", 0.8553, 0.4049, 0.7645], ["O", 0.6741, 0.7716, 0.8785], ["O", 0.2932, 0.2828, 0.4481], ["O", 0.7637, 0.9022, 0.326], ["Al", 0.6072, 0.4528, 0.3959], ["O", 0.2761, 0.7793, 0.7256], ["Ti", 0.0603, 0.7057, 0.3547], ["Al", 0.1896, 0.4695, 0.6749], ["Ti", 0.3941, 0.9737, 0.4999], ["Ti", 0.9255, 0.2164, 0.6865], ["Ti", 0.0513, 0.3895, 0.4961], ["O", 0.2427, 0.2592, 0.7381], ["O", 0.9977, 0.9695, 0.3033], ["O", 0.0136, 0.4473, 0.5577], ["O", 0.493, 0.1554, 0.5038], ["Ti", 0.4665, 0.6909, 0.7112], ["Ti", 0.4809, 0.6542, 0.2919], ["O", 0.5414, 0.7237, 0.3556], ["O", 0.4684, 0.1964, 0.6068], ["O", 0.9489, 0.9063, 0.6814], ["O", 0.5465, 0.9945, 0.6145], ["Ti", 0.1667, 0.8746, 0.4362], ["Al", 0.7551, 0.698, 0.4572], ["O", 0.3096, 0.5343, 0.4149], ["O", 0.5243, 0.9456, 0.5104], ["O", 0.8366, 0.4972, 0.6048], ["O", 0.8618, 0.7127, 0.5858], ["O", 0.2386, 0.8881, 0.6551], ["O", 0.7991, 0.2088, 0.4037], ["O", 0.1279, 0.6586, 0.2904], ["O", 0.8834, 0.2111, 0.5069], ["Al", 0.5888, 0.8594, 0.4773], ["O", 0.3144, 0.9695, 0.5565], ["O", 0.0585, 0.3641, 0.7157], ["Al", 0.7639, 0.1757, 0.3346], ["Ti", 0.4896, 0.8307, 0.5848], ["O", 0.7768, 0.054, 0.6565], ["O", 0.0822, 0.4216, 0.3356], ["O", 0.6481, 0.2136, 0.6833], ["O", 0.5522, 0.6078, 0.7183], ["Ti", 0.6872, 0.1298, 0.6313], ["O", 0.2235, 0.4951, 0.8874], ["Ti", 0.8711, 0.8137, 0.3179], ["O", 0.1419, 0.929, 0.7337], ["Al", 0.3059, 0.0983, 0.5835], ["Ti", 0.9656, 0.0994, 0.286], ["Ti", 0.3973, 0.206, 0.4616], ["Ti", 0.0126, 0.7573, 0.5467], ["Ti", 0.8428, 0.8472, 0.8666], ["O", 0.7992, 0.5697, 0.7098], ["O", 0.7486, 0.5548, 0.432], ["O", 0.6313, 0.7354, 0.4448], ["O", 0.9355, 0.4328, 0.4543], ["O", 0.6376, 0.3987, 0.5317], ["Al", 0.3253, 0.3993, 0.4014], ["Al", 0.8674, 0.379, 0.5882], ["O", 0.3541, 0.1758, 0.8163], ["Ti", 0.8554, 0.9576, 0.6418], ["Ti", 0.1932, 0.2261, 0.6737], ["O", 0.9261, 0.5207, 0.3757], ["Al", 0.3881, 0.8301, 0.7835], ["O", 0.7907, 0.7521, 0.2573], ["O", 0.5512, 0.5612, 0.2741], ["O", 0.6641, 0.4631, 0.3331], ["O", 0.4948, 0.5021, 0.4032], ["Al", 0.9708, 0.3489, 0.7795], ["O", 0.2697, 0.819, 0.4627], ["O", 0.6041, 0.2058, 0.7904], ["O", 0.8807, 0.2905, 0.6385], ["O", 0.2906, 0.5738, 0.7235], ["O", 0.2007, 0.6664, 0.3805], ["Al", 0.2342, 0.1983, 0.8006], ["O", 0.0661, 0.9222, 0.5827], ["O", 0.0717, 0.6389, 0.8874], ["Al", 0.7231, 0.2555, 0.7481], ["Al", 0.1736, 0.6039, 0.5613], ["O", 0.914, 0.0106, 0.8814], ["O", 0.0861, 0.4999, 0.8017], ["O", 0.2789, 0.701, 0.8178], ["Al", 0.5828, 0.2532, 0.5546], ["Al", 0.7089, 0.8436, 0.3887], ["Ti", 0.6246, 0.5199, 0.6936], ["Al", 0.1897, 0.6204, 0.7583], ["O", 0.9143, 0.6694, 0.3169], ["Al", 0.6762, 0.9368, 0.2807], ["Ti", 0.0226, 0.897, 0.7879], ["O", 0.8177, 0.0245, 0.24], ["O", 0.1563, 0.3423, 0.5215], ["Al", 0.2893, 0.9364, 0.7236], ["O", 0.0409, 0.8711, 0.8558], ["Al", 0.898, 0.5566, 0.4457], ["O", 0.1785, 0.5773, 0.6319], ["O", 0.2234, 0.1032, 0.6409], ["Al", 0.1801, 0.3673, 0.3048], ["O", 0.5511, 0.796, 0.2559], ["Ti", 0.1493, 0.7118, 0.6582], ["Al", 0.5024, 0.215, 0.6741], ["Al", 0.2757, 0.6681, 0.4416], ["O", 0.0171, 0.1386, 0.6678], ["O", 0.1118, 0.7057, 0.5774], ["Al", 0.9928, 0.706, 0.8599], ["O", 0.0084, 0.7327, 0.6593], ["Al", 0.7455, 0.544, 0.5543], ["O", 0.3128, 0.0399, 0.4431], ["O", 0.0614, 0.5964, 0.7143], ["O", 0.8842, 0.9673, 0.5725], ["O", 0.2784, 0.1746, 0.5316], ["O", 0.5082, 0.8109, 0.7589], ["Ti", 0.8826, 0.1407, 0.4505], ["O", 0.0288, 0.7072, 0.4278], ["O", 0.6447, 0.0467, 0.3063], ["O", 0.178, 0.5706, 0.4931], ["Al", 0.4449, 0.128, 0.7859], ["O", 0.9751, 0.6902, 0.792], ["O", 0.8566, 0.8456, 0.7962], ["H", 0.7058, 0.6793, 0.2543], ["H", 0.0939, 0.6467, 0.256], ["H", 0.8175, 0.0711, 0.2097], ["H", 0.5831, 0.5141, 0.2947], ["H", 0.2012, 0.3408, 0.8642], ["H", 0.6315, 0.8143, 0.891], ["H", 0.3058, 0.539, 0.9027], ["H", 0.7712, 0.6101, 0.8982]]}, "definitions": "The barrier for holes is the channel's valence edge less the insulator's, and that for electrons is the insulator's conduction edge less the channel's. By our own rule, the glass's valence edge passes over one filled level for every 20 anions, which in oxides usually puts it 0.2 to 0.7 eV under the highest, and with nitrogen can put it further. Its conduction edge passes over up to as many empty levels that are spread over fewer than ten atoms.", "run_times": ["r²SCAN and HSE06 on the channel in our DFT code, 2 runs (3 to 12 atoms): 17 to 235 s each on 16 vCPUs (AMD EPYC, Intel Xeon).", "melt, quench and vibrations of the glass with PET-MAD, 6 runs (116 atoms): 2,642 to 3,675 s each on 4 vCPUs (AMD EPYC).", "r²SCAN relaxation of the glass in our DFT code, 6 runs (116 atoms): 158 to 396 s each on 16 vCPUs (AMD EPYC, Intel Xeon).", "levels of the glass in our DFT code, once with HSE06 and twice with dielectric-dependent PBE0, 6 runs (116 atoms): 231 to 496 s each on 16 vCPUs (AMD EPYC, Intel Xeon).", "melt and quench of the film with PET-MAD, 16 runs (166 atoms): 1,756 to 3,753 s each on 4 vCPUs (AMD EPYC, Intel Xeon).", "relaxation of the sheet on the film with PET-MAD and D3, 16 runs (202 atoms): 472 to 1,254 s each on 4 vCPUs (AMD EPYC).", "r²SCAN+rVV10 relaxation of the stack in our DFT code, 16 runs (202 atoms): 132 to 558 s each on 16 vCPUs (AMD EPYC, Intel Xeon)."]}